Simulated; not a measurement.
{"formula": "Rh2S3", "space_group": "R-3", "property": "orbital make-up of the electronic states", "method": {"name": "r²SCAN, with Löwdin's projections of the states", "program": "our DFT code", "known_error": "In our tests on 61 crystals, our DFT code and VASP agreed within 0.05 eV on a centre and 1 point on a share nine times in ten, but another choice of orbitals often changes a share by 10 to 60% of itself, and typically moves a centre by 0.1 eV, or by 0.3 for an early metal's d and 0.7 for a metal's p."}, "notes": ["Our DFT code projects the states on free atoms' orbitals, made orthogonal by Löwdin's method, and our own script averages over energy, so counts and shares are approximate.", "A shell's centre is the mean energy of the middle 80% of its filled states, over all its element's atoms, and its marks are the means around their 10% and 90% points. Its count includes its share of the bonds, so a formally empty shell has one too.", "Energies are from the valence-band top, and states are counted down to −12 eV, or −17 for S 3p. A shell may have gaps between its marks, so its centre is a mean and needn't be a level. Weight in a distant band can pull a mark far out, and the centre too.", "The shares of the highest filled and the lowest empty state are means over any states that are degenerate with them. Those within 0.3 eV can differ, since a flatter band nearby can outweigh that state.", "The rest of the states lies in shells that aren't named, such as most elements' outer s, or in no orbital, as between the atoms. Most metals' empty p shells aren't projected on, so their neighbours' counts and shares take in part of that weight."], "caution": "The crystal's structure or ground state is in some doubt; see the notes after the results.", "values": {"filled_shells": {"Rh 4d": {"electrons_per_atom": 7.8, "centre_eV": -2.74, "lower_mark_eV": -5.6, "upper_mark_eV": -0.7}, "S 3p": {"electrons_per_atom": 4.4, "centre_eV": -3.88, "lower_mark_eV": -6.2, "upper_mark_eV": -0.7}}, "shares_within_0.3_eV_of_the_valence_band_top_percent": {"Rh 4d": 56, "S 3p": 41, "the rest": 3}, "shares_within_0.3_eV_of_the_conduction_band_bottom_percent": {"Rh 4d": 54, "S 3p": 38, "the rest": 8}, "shares_of_the_highest_filled_state_percent": {"S 3p": 49, "Rh 4d": 49, "the rest": 2}, "shares_of_the_lowest_empty_state_percent": {"Rh 4d": 60, "S 3p": 32, "the rest": 7}}, "structure": {"cell": {"a": 6.055, "c": 16.416}, "sites": [["Rh", "3a", 0, 0, 0], ["Rh", "3b", 0, 0, 0.5], ["Rh", "6c", 0, 0, 0.1819], ["S", "18f", 0.0127, 0.3138, 0.0921]], "relaxed_in": "r²SCAN", "starting_structure": "a calculated one from the Alexandria database"}, "ground_state": {"method": "r²SCAN", "program": "our DFT code", "energy_above_hull_meV_per_atom": 72, "magnetic_order": "none"}, "notes_on_the_results": {"notes": ["The remaining notes are on the crystal's structure and ground state.", "The crystal lies 72 meV per atom above another structure of this formula, a measured one (COD 9007492) in space group Pbcn.", "In r²SCAN, a gap as narrow as this crystal's is often half the real one, or less."]}, "run_times": {"this_property": ["Our DFT code, r²SCAN single point with density of states (10 atoms, 6×6×6 k-mesh, 11×11×11 k-mesh for the density of states): 10 s on 16 vCPUs (AMD EPYC)."]}}